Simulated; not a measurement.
{"formula": "Ba14Au6N3", "space_group": "P3m1", "property": "electric field gradients and quadrupole couplings", "method": {"name": "r²SCAN", "program": "dft", "known_error": "These runs use's own PAW data, which differ from the ground state's."}, "notes": ["The gradients are for atoms at rest. Vzz is the tensor's principal value of largest size. A coupling is the size of eQVzz/h, for the isotope's tabulated quadrupole moment Q (Stone, IAEA, INDC(NDS)-0833, 2021). A site's number counts its element's sites in the structure's order.", "Spin–orbit coupling is left out, which can move the gradients at and beside Au. In our tests it moved some heavy elements' by next to nothing, and Bi's in Bi₂Se₃ by over half."], "caution": "Some of these results are doubtful; see the notes after them.", "values": {"sites": {"Ba1": {"Vzz_1e21_V_per_m2": -17.1, "asymmetry": 0.0, "isotope": "137Ba", "quadrupole_coupling_size_MHz": 97.5, "highest_NQR_line_MHz": 48.8}, "Ba2": {"Vzz_1e21_V_per_m2": -14.8, "asymmetry": 0.0, "isotope": "137Ba", "quadrupole_coupling_size_MHz": 84.6, "highest_NQR_line_MHz": 42.3}, "Ba3": {"Vzz_1e21_V_per_m2": -11.5, "asymmetry": 0.44, "isotope": "137Ba", "quadrupole_coupling_size_MHz": 65.9, "highest_NQR_line_MHz": 34.0}, "Ba4": {"Vzz_1e21_V_per_m2": -12.9, "asymmetry": 0.57, "isotope": "137Ba", "quadrupole_coupling_size_MHz": 73.7, "highest_NQR_line_MHz": 38.8}, "Ba5": {"Vzz_1e21_V_per_m2": -7.72, "asymmetry": 0.33, "isotope": "137Ba", "quadrupole_coupling_size_MHz": 44.0, "highest_NQR_line_MHz": 22.4}, "Ba6": {"Vzz_1e21_V_per_m2": -13.6, "asymmetry": 0.84, "isotope": "137Ba", "quadrupole_coupling_size_MHz": 77.8, "highest_NQR_line_MHz": 43.3}, "Au1": {"Vzz_1e21_V_per_m2": 24.9, "asymmetry": 0.53, "Vzz_axis": "at 43° to its shortest bond (to Ba)", "isotope": "197Au", "quadrupole_coupling_size_MHz": 329, "highest_NQR_line_MHz": 172}, "Au2": {"Vzz_1e21_V_per_m2": 15.3, "asymmetry": 0.45, "Vzz_axis": "at 45° to its shortest bond (to Ba)", "isotope": "197Au", "quadrupole_coupling_size_MHz": 202, "highest_NQR_line_MHz": 105}, "N1": {"Vzz_1e21_V_per_m2": -0.22, "asymmetry": 0.0, "isotope": "14N", "quadrupole_coupling_size_MHz": 0.111, "highest_NQR_line_MHz": 0.083}, "N2": {"Vzz_1e21_V_per_m2": -0.02}, "N3": {"Vzz_1e21_V_per_m2": 0.59, "asymmetry": 0.0, "isotope": "14N", "quadrupole_coupling_size_MHz": 0.292, "highest_NQR_line_MHz": 0.219}}}, "structure": {"cell": {"a": 11.559, "c": 7.376}, "sites": [["Ba", "1a", 0, 0, 0], ["Ba", "1b", "1/3", "2/3", 0.4951], ["Ba", "3d", 0.1135, 0.8865, 0.4823], ["Ba", "3d", 0.2186, 0.7814, 0.9735], ["Ba", "3d", 0.5566, 0.4434, 0.6506], ["Ba", "3d", 0.7778, 0.2222, 0.2021], ["Au", "3d", 0.4747, 0.5253, 0.2671], ["Au", "3d", 0.8553, 0.1447, 0.7771], ["N", "1a", 0, 0, 0.3435], ["N", "1b", "1/3", "2/3", 0.8386], ["N", "1c", "2/3", "1/3", 0.4301]], "relaxed_in": "r²SCAN", "starting_structure": "a calculated one from the Alexandria database"}, "ground_state": {"method": "r²SCAN", "program": "dft", "energy_above_hull_meV_per_atom": 31, "magnetic_order": "none"}, "notes_on_the_results": {"notes": ["By Löwdin's projections in the DFT code, Au1's d orbitals hold 9.71 electrons, and dxy + dx²−y² − (dxz + dyz)/2 − dz² is +0.01, with z along the axis of Vzz; Au2's d orbitals hold 9.73 electrons, and dxy + dx²−y² − (dxz + dyz)/2 − dz² is +0.01, with z along the axis of Vzz. These counts move charge from anions to cations, so they compare only between sites with like neighbours, and to about 0.03 electron. A positive imbalance makes Vzz more positive, but uneven p orbitals, which aren't counted, often outweigh it.", "The gradient at Au1 and Au2 is less sure than the known error says. Those of linear gold(I) were 11 to 38% too small, and those of square-planar gold(III) up to 1.9 mm/s off, most of all where the measured one is near zero.", "At Ba1, Ba2, Ba3, Ba4, Ba5, Ba6, N1, N2 and N3, a coarser mesh of k-points may change the gradient by up to a quarter, or by 0.04 × 10²¹ V/m² where it is small.", "At N2 the asymmetry comes out as 0.00, and 14N's coupling and highest NQR line as 0.0089 and 0.0067 MHz. Only Vzz is given as a value, and it shows only that the gradient is near zero, since in a metal so small a one may be mostly the k-mesh's noise.", "Where the asymmetry is near 1, Vzz's sign and axis say little.", "The remaining notes are on the crystal's structure and ground state.", "The crystal's relaxation began in space group P3 with 23 atoms in the primitive cell, and ended within 0.03 Å of the higher symmetry of space group P3m1."]}, "run_times": {"this_property": ["r²SCAN single point with electric field gradients (23 atoms, 243 k-points): 1.7 min on 16 vCPUs (Intel Xeon).", "r²SCAN single point with electric field gradients on a coarser k-mesh as a check (23 atoms, 144 k-points): 2.6 min on 4 vCPUs (Intel Xeon).", "r²SCAN single point (23 atoms, 144 k-points): 2.3 min on 16 vCPUs (Intel Xeon).", "Together these used 74 vCPU-minutes."]}}